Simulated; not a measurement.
{"formula": "Li3TlTiS4", "space_group": "P-43m", "property": "Bader charges", "method": {"name": "r²SCAN+rVV10, with Bader's analysis of the density", "program": "our DFT code", "known_error": "In our tests on over 100 crystals, our DFT code's and VASP's mean charges of an element differed by 0.01 e in the median, and by about 0.3 e at most, in perchlorates, where our DFT code's match a calculation with all the electrons."}, "notes": ["A Bader charge is not an oxidation state: in a salt it's usually smaller, and in an alloy it also counts how the atoms share the space.", "Our own script averages the atoms' charges, and gives any maximum of the density on a bond between two like atoms of a non-metal or metalloid to those atoms.", "The values leave out spin–orbit coupling.", "The remaining notes are on the crystal's structure and ground state.", "The gap in r²SCAN+rVV10 is typically 20 to 30% too narrow, by our tests."], "structure": {"cell": {"a": 6.075}, "sites": [["Li", "3c", 0, 0.5, 0.5], ["Tl", "1a", 0, 0, 0], ["Ti", "1b", 0.5, 0.5, 0.5], ["S", "4e", 0.2869, 0.2869, 0.2869]], "relaxed_in": "r²SCAN+rVV10", "starting_structure": "a calculated one, made by putting other elements into a structure from the Materials Project or the Crystallography Open Database and relaxing it with the learned potential PET-OMat"}, "values": {"mean_charges_e": {"Li": 0.89, "Tl": 0.68, "Ti": 1.75, "S": -1.27}, "mean_basin_volumes_Å3": {"Li": 3.9, "Tl": 36.7, "Ti": 10.0, "S": 41.3}}, "ground_state": {"method": "r²SCAN+rVV10", "program": "our DFT code", "energy_above_hull_meV_per_atom": 75, "magnetic_order": "none"}, "run_times": {"this_property": ["Our DFT code, r²SCAN+rVV10 single point with Bader charges (9 atoms, 256 k-points): 27 s on 4 vCPUs (Intel Xeon)."]}}